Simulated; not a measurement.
{"formula": "TiCl4·5H2O", "space_group": "C2/c", "property": "band gap", "method": {"name": "HSE06, without phonons or spin–orbit coupling, but for the values that name the coupling", "program": "dft", "known_error": ""}, "notes": ["Coordinates of k are in the reciprocal axes of the conventional cell."], "values": {"band_gap_eV": 3.82, "gap_type": "direct", "valence_top_at": "Γ", "conduction_bottom_at": "Γ", "least_direct_gap_eV": 3.82, "band_gap_with_spin_orbit_eV": 3.81}, "structure": {"cell": {"a": 12.034, "b": 9.665, "c": 8.453, "beta": 105.85}, "sites": [["Ti", "4e", 0, 0.2405, 0.25], ["O", "4e", 0, 0.6824, 0.25], ["O", "8f", 0.0834, 0.0819, 0.3884], ["O", "8f", 0.1428, 0.114, 0.711], ["H", "8f", 0.0307, 0.3782, 0.8432], ["H", "8f", 0.0961, 0.1955, 0.7236], ["H", "8f", 0.1118, 0.0829, 0.5109], ["H", "8f", 0.1151, 0.0049, 0.3351], ["H", "8f", 0.2225, 0.1454, 0.7514], ["Cl", "8f", 0.1114, 0.3958, 0.4305], ["Cl", "8f", 0.135, 0.2232, 0.0987]], "relaxed_in": "r²SCAN+rVV10", "starting_structure": "a guess, made by putting other elements into another crystal's structure, and relaxing or resizing it with learned potentials"}, "ground_state": {"method": "r²SCAN+rVV10", "program": "dft", "energy_above_hull_meV_per_atom": 0, "band_gap_eV": 2.75, "magnetic_order": "none"}, "notes_on_the_results": {"notes": ["The valence bands are as high at a point near k = (0, 0.22, 0), to within 0.01 eV.", "The gap with spin–orbit coupling is HSE06's, less the 0.01 eV that the coupling takes from the gap in r²SCAN on this structure."]}, "run_times": {"this_property": ["HSE06 single point with band energies (40 atoms, 3×3×3 k-mesh, bands at 7 k-points): 20 s on 16 vCPUs (AMD EPYC).", "r²SCAN single point (40 atoms, 24 k-points): 6 s on 4 vCPUs (AMD EPYC).", "r²SCAN single point (40 atoms, 90 k-points): 6 s on 16 vCPUs (AMD EPYC).", "r²SCAN single point with band energies, 3 runs (40 atoms, 24 k-points): from 4 s (bands at 15 k-points) to 9 s (bands at 81 k-points) on 16 vCPUs (AMD EPYC), summing to 18 s.", "r²SCAN+SOC single point with band energies (40 atoms, 24 k-points, with a search for the band edges over many further k-points): 11 s on 16 vCPUs (AMD EPYC).", "Together these used 15 vCPU-minutes.", "Of these, the runs added for a study of the band edges with spin–orbit coupling (methods run: r²SCAN, r²SCAN+SOC) used 9.7 vCPU-minutes.", "A calculation may also rest on runs that weren't added for it."]}}